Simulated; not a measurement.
{"formula": "Ba3AsN", "space_group": "Pm-3m", "property": "effective masses", "method": {"name": "r²SCAN+rVV10 without spin–orbit coupling or phonons, as the bare bands' conductivity masses, averaged over each edge's carriers at 300 K", "program": "The DFT code and BoltzTraP2 26.3.1"}, "notes": ["The distance to the next band is the least at one k-point, among the states within 0.1 eV of the edge.", "Spin–orbit coupling splits a degenerate valence top, and in our tests on nine cubic crystals made the holes' density-of-states mass 1.8 times lighter."], "caution": "Some of these results are doubtful; see the notes after them.", "values": {"electron_mass_mₑ": 0.34, "electron_density_of_states_mass_mₑ": 0.53, "effective_density_of_conduction_states_at_300_K_per_cm3": 9.6e+18, "conduction_bottom_at": "Γ", "distance_to_the_next_conduction_band_eV": 0.0, "hole_mass_mₑ": 0.57, "hole_density_of_states_mass_mₑ": 1.3, "effective_density_of_valence_states_at_300_K_per_cm3": 3.6e+19, "valence_top_at": "Γ", "distance_to_the_next_valence_band_eV": 0.0}, "structure": {"cell": {"a": 5.384}, "sites": [["Ba", "3c", 0, 0.5, 0.5], ["As", "1a", 0, 0, 0], ["N", "1b", 0.5, 0.5, 0.5]], "relaxed_in": "r²SCAN+rVV10", "starting_structure": "a calculated one from the Materials Project"}, "ground_state": {"method": "r²SCAN+rVV10", "program": "dft", "energy_above_hull_meV_per_atom": 84, "magnetic_order": "none"}, "notes_on_the_results": {"notes": ["Two bands meet at the conduction bottom, to within 5 meV.", "Three bands meet at the valence top, to within 5 meV.", "The gap of these bands, 0.14 eV, is well under HSE06's with spin–orbit coupling, 0.59, so their edges may be other states than the real ones, or have other shapes.", "The remaining notes are on the crystal's structure and ground state.", "The crystal lies 84 meV per atom above another structure of this formula, one built by analogy with a form of Ba₃SbN, in space group P6_3/mmc.", "In r²SCAN+rVV10, a gap as narrow as this crystal's is often half the real one, or less."], "on_the_method": {"known_error": "These bands' gap is far from HSE06's, which our tests don't cover, and a light band's mass can then be off by a factor of two or more."}}, "run_times": {"this_property": ["r²SCAN+rVV10 single point with band energies, 3 runs (5 atoms, 128 k-points): from 7 s (bands at 28 k-points) to 10 s (bands at 164 k-points) on 4 vCPUs (Intel Xeon), summing to 27 s.", "r²SCAN+rVV10 single point with band energies, 3 runs (5 atoms, 128 k-points): from 6 s (bands at 219 k-points) to 7 s (bands at 320 k-points) on 16 vCPUs (Intel Xeon), summing to 20 s.", "BoltzTraP2, band interpolation and Boltzmann transport (5 atoms, 5 bands, 475 irreducible k-points): 15 s on 4 vCPUs (AMD EPYC).", "Together these used 8.1 vCPU-minutes."]}}